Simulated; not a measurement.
{"formula": "Ti3O", "space_group": "P312", "property": "lattice thermal conductivity", "of": {"temperature_K": 600}, "method": {"name": "the phonons' Boltzmann equation with three-phonon, four-phonon and isotope scattering but none by electrons, and wave-like tunnelling between branches, on forces from r²SCAN", "program": "The DFT code, phono3py 4.13 and FourPhonon 1.3, with our own scripts for the force constants", "known_error": "In our test on six metals, against the lattice's part in published calculations that have the electrons' scattering, three came within 15% and three were about 2 to 4 times too high, and four carbides and nitrides that we checked for their high values were 4 to 9 times too high."}, "notes": ["The conductivity is a mean over directions, for the perfect lattice as it is at 0 K, whether or not that survives to this temperature.", "The force constants were fitted to the forces in 58 randomly displaced supercells, without the long-range forces of Born charges, which need a gap.", "In r²SCAN the crystal has no gap, or one of under 0.1 eV. Heat that electrons carry, which is most of a good metal's, is left out, and so is their scattering of phonons. In our test, InAs, InSb and black phosphorus, whose calculated gaps are under 0.1 eV, came within 13% of their measured conductivities. Cu, TiC and θ-TaN came within 15% of the lattice's part in published calculations that have that scattering, but W was 4 times as high. Al was about 2 to 3.5 times as high as published even without it. TiN, HfN, TaC and NbC, which were checked for their high values, were 4 to 9 times as high as published lattice parts.", "The strongest bonds set the cubic forces' share, which says little of a loosely held atom.", "The carriers' medians are weighted by the heat that each mode carries, and that of the free path needn't be the product of the other two. These medians follow whichever modes still carry the heat, so more scattering can raise them.", "Branches are counted from the lowest at each wavevector.", "The phonons' mesh has 243 wavevectors, and a listed mode's share of the heat is that of all its equivalent wavevectors together. The modes nearest Γ also stand for the longer waves that the mesh misses, so their shares, and those of the lowest frequencies, depend on the mesh.", "Tunnelling between branches is in the conductivity, and is left out of the shares of the heat and of the medians.", "The grains' walls are taken to scatter every phonon. The values by axis within one grain have the bulk crystal's tunnelling.", "This cell is nearly made up of copies of a smaller one, whose branches it folds together, so tunnelling's share isn't settled. In our test, on structures that a learned potential relaxed and with its forces, practically pure MgO, Si and AlN in cells of 16 to 64 atoms got 11 to 25% less conductivity than in their own cells, and up to 22% of it counted as tunnelling, against under 1%.", "An element's sites are numbered in the order in which the structure lists them.", "The heat capacity and the diffusivity too are the vibrations' alone.", "The supercells' electrons are smeared by 0.2 eV, which weakens any anomaly that comes from the Fermi surface.", "Wavevectors q are in the reciprocal axes of the conventional cell.", "The remaining notes are on the crystal's structure and ground state.", "A real form can lie above another if it is made at high pressure or temperature. DFT can also misrank two forms, as r²SCAN puts rutile above anatase, and hcp Co above bcc."], "caution": "The crystal's structure or ground state is in some doubt; see the notes after the results.", "values": {"conductivity_W_per_m_K": 7.7, "conductivity_by_axis_W_per_m_K": {"a": 7.2, "b": 7.2, "c": 8.7}, "isotopically_pure_conductivity_W_per_m_K": 7.8, "conductivity_in_100_nm_grains_W_per_m_K": 5.9, "conductivity_by_axis_within_one_100_nm_grain_W_per_m_K": {"a": 5.7, "b": 5.7, "c": 6.1}, "frequency_below_which_heat_is_carried_in_100_nm_grains_cm-1": {"50%": 121, "90%": 229}, "percent_of_heat_by_the_lowest_three_branches_in_100_nm_grains": 40, "lattice_thermal_diffusivity_mm2_per_s": 2.6, "isochoric_heat_capacity_MJ_per_m3_K": 2.93, "heat_carriers": {"median_free_path_nm": 23, "median_speed_km_per_s": 4.0, "median_lifetime_ps": 5.3, "percent_of_heat_capacity_that_carries_half_the_heat": 1.3}, "frequency_below_which_heat_is_carried_cm-1": {"50%": 110, "90%": 209}, "percent_of_heat_by_frequency_cm-1": {"0 to 50": 9, "50 to 75": 21, "75 to 100": 16, "100 to 125": 15, "125 to 150": 15, "150 to 175": 8, "175 to 200": 4, "200 to 225": 3, "225 to 250": 3, "over 250": 5}, "percent_of_heat_by_branch": {"1": 12, "2": 17, "3": 17, "4": 8, "5": 13, "6": 4, "7 to 72": 29}, "modes_that_carry_the_most_heat": [{"branch": 5, "at": "q = (1/9, 0, 1/3)", "equivalent_wavevectors": 12, "frequency_cm-1": 87, "speed_km_per_s": 7.0, "lifetime_ps": 8.3, "percent_of_heat": 5.8}, {"branch": 3, "at": "q = (0, 0, 1/3)", "equivalent_wavevectors": 2, "frequency_cm-1": 64, "speed_km_per_s": 8.1, "lifetime_ps": 27, "percent_of_heat": 5.3}, {"branch": 3, "at": "q = (1/9, 0, 0)", "equivalent_wavevectors": 6, "frequency_cm-1": 60, "speed_km_per_s": 6.9, "lifetime_ps": 12, "percent_of_heat": 4.6}, {"branch": 2, "at": "q = (1/9, 0, 1/3)", "equivalent_wavevectors": 12, "frequency_cm-1": 53, "speed_km_per_s": 4.5, "lifetime_ps": 14, "percent_of_heat": 4.1}, {"branch": 8, "at": "q = (1/9, 0, 1/3)", "equivalent_wavevectors": 12, "frequency_cm-1": 136, "speed_km_per_s": 6.8, "lifetime_ps": 7.5, "percent_of_heat": 3.5}, {"branch": 1, "at": "q = (1/9, 0, 1/3)", "equivalent_wavevectors": 12, "frequency_cm-1": 45, "speed_km_per_s": 4.5, "lifetime_ps": 11, "percent_of_heat": 3.1}, {"branch": 2, "at": "q = (1/9, 0, 0)", "equivalent_wavevectors": 6, "frequency_cm-1": 40, "speed_km_per_s": 4.7, "lifetime_ps": 17, "percent_of_heat": 3.1}, {"branch": 1, "at": "q = (1/9, 0, 0)", "equivalent_wavevectors": 6, "frequency_cm-1": 28, "speed_km_per_s": 3.6, "lifetime_ps": 14, "percent_of_heat": 1.4}], "heat_capacity_weighted_anharmonic_linewidth_percent_of_frequency": 1.4, "cubic_forces_at_classical_thermal_displacements_percent_of_harmonic": 20, "four_phonon_percent_of_heat_carrying_phonons_scattering": 4, "tunnelling_percent_of_conductivity": null}, "structure": {"cell": {"a": 5.131, "c": 14.221}, "sites": [["Ti", "6l", 0.0066, 0.3339, 0.9117], ["Ti", "6l", 0.3334, 0.0052, 0.5787], ["Ti", "6l", 0.3338, 0.0062, 0.2447], ["O", "1a", 0, 0, 0], ["O", "1c", "1/3", "2/3", 0], ["O", "2g", 0, 0, 0.3332], ["O", "2i", "2/3", "1/3", 0.3331]], "relaxed_in": "r²SCAN", "starting_structure": "a calculated one from the Materials Project"}, "ground_state": {"method": "r²SCAN", "program": "dft", "energy_above_hull_meV_per_atom": 10, "magnetic_order": "none"}, "notes_on_the_results": {"notes": ["The conductivity would be 5% higher without four-phonon scattering, and 1% lower in the relaxation-time approximation.", "Our own correction for the longest sound waves, which phono3py's mesh samples poorly, gives 11% of the conductivity.", "Tunnelling isn't calculated again for the mean values without four-phonon scattering, with one isotope of each element and in grains, but is held at 0.69 W/(m K).", "By the fitted force constants, the lowest optical mode at Γ is 96 cm⁻¹, moving the atoms mostly perpendicular to c, with 91% of its kinetic energy on Ti (57% on Ti3 and 28% on Ti2); and the lowest mode of the waves that double the cell, at A, is 50 cm⁻¹, moving the atoms mostly perpendicular to c, with 90% of its kinetic energy on Ti (55% on Ti1 and 27% on Ti3).", "A separate calculation of its harmonic spectrum, by frozen waves, found no imaginary mode at its own wavevectors.", "The remaining notes are on the crystal's structure and ground state.", "The crystal lies 10 meV per atom above another structure of this formula, one from our own calculations in space group Cmmm."]}, "run_times": {"this_property": ["Drawing of randomly displaced supercells: 3 s on 4 vCPUs (Intel Xeon).", "r²SCAN single point, 62 runs: from 44 s (72 atoms, 18 k-points) to 5.5 min (120 atoms, 36 k-points) on 16 vCPUs (AMD EPYC), summing to 1.9 h.", "phono3py and FourPhonon, phonon Boltzmann transport with three-phonon scattering and randomly sampled four-phonon processes, after a fit of force constants to given forces (24 atoms, 243 three-phonon q-points): 4.0 min on 16 vCPUs (Intel Xeon).", "Together these used 32 vCPU-hours."]}}